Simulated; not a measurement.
{"formula": "CaTa2O6", "space_group": "P4_2/mnm", "property": "elastic stiffness", "method": {"name": "r²SCAN, from the stresses under strains of about 1% with the atoms relaxed, at 0 K", "program": "dft", "known_error": "In our tests of r²SCAN on semiconductors and insulators without moments, the bulk modulus was typically 6% from the measured one (167 crystals), and the shear modulus 4%, mostly too high (57)."}, "notes": ["The constants are the independent ones, in Voigt's notation, with x along a and y in the plane of a and b.", "The first three moduli are a polycrystal's, as Hill's means of Reuss's and Voigt's bounds, and they give the sound speeds and the Debye temperature. The hydrostatic bulk modulus is a single crystal's, in the limit of zero pressure. The minimum conductivity is Cahill's estimate of what vibrations alone would carry in the same solid fully disordered, at high temperature, and isn't the crystal's.", "An elastically stable crystal can still have unstable vibrations.", "The values leave out spin–orbit coupling.", "The remaining notes are on the crystal's structure and ground state.", "In a wide-gap oxide of Ti, V, Nb, Ta, Mo or W, the gap in r²SCAN is typically 0 to 15% below the measured edge of absorption, by our tests."], "caution": "Some of these results are doubtful; see the notes after them.", "values": {"bulk_modulus_GPa": 189, "shear_modulus_GPa": 82.0, "young_modulus_GPa": 215, "poisson_ratio": 0.31, "elastically_stable": true, "elastic_constants_GPa": {"C11": 248, "C12": 169, "C13": 119, "C33": 413, "C44": 57.3, "C66": 197}, "density_g_per_cm3": 7.31, "hydrostatic_bulk_modulus_GPa": 188, "bulk_modulus_bounds_GPa": [188, 191], "shear_modulus_bounds_GPa": [68.3, 95.7], "universal_anisotropy_index": 2.0, "bulk_over_shear_modulus": 2.31, "young_moduli_along_x_y_z_GPa": [129, 129, 345], "linear_compressibilities_along_x_y_z_per_TPa": [2.04, 2.04, 1.25], "longitudinal_sound_speed_km_per_s": 6.39, "transverse_sound_speed_km_per_s": 3.35, "mean_sound_speed_km_per_s": 3.75, "debye_temperature_K": 480, "minimum_lattice_thermal_conductivity_W_per_m_K": 1.3}, "structure": {"cell": {"a": 4.864, "c": 9.561}, "sites": [["Ca", "2a", 0, 0, 0], ["Ta", "4e", 0, 0, 0.3327], ["O", "4f", 0.3246, 0.3246, 0], ["O", "8j", 0.2874, 0.2874, 0.3084]], "relaxed_in": "r²SCAN", "starting_structure": "a guess, made by putting other elements into another crystal's structure, and relaxing or resizing it with learned potentials"}, "ground_state": {"method": "r²SCAN", "program": "dft", "energy_above_hull_meV_per_atom": 75, "magnetic_order": "none"}, "notes_on_the_results": {"notes": ["The crystal is so anisotropic that its polycrystal's shear modulus, and what follows from that, is only a rough guide.", "The remaining notes are on the crystal's structure and ground state.", "The crystal lies 75 meV per atom above another structure of this formula, a measured one (COD 9012587) in space group Pnma."]}, "run_times": {"this_property": ["r²SCAN relaxation in a fixed cell for the elastic constants, 4 runs (18 atoms, 72 k-points): from 12 s (5 steps) to 17 s (7 steps) on 16 vCPUs (AMD EPYC), summing to 57 s.", "r²SCAN relaxation in a fixed cell for the elastic constants (18 atoms, 72 k-points, 1 step): 13 s on 4 vCPUs (AMD EPYC).", "Together these used 16 vCPU-minutes."]}}